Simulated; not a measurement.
{"material": "amorphous Zr₅₁La₂₀Ta₁₉Cu₁₀", "nominal_atomic_percent": {"Cu": 10.0, "La": 20.0, "Ta": 19.0, "Zr": 51.0}, "how_its_cells_were_made": "The learned potential PET-MAD-S 1.6 cooled 6 melts of about 100 atoms (starting temperature 1900 to 2400 K) at 15 to 19 K/ps, with its pressure corrected to DFT's, to 45% of their starting temperature, and then to 300 K in a few ps. VASP, in r²SCAN at one k-point, without spin, then relaxed each glass's atoms and volume at 0 K. So fast a quench leaves more disorder than a real glass has, and the composition may really crystallise or unmix.", "caution": "Some of these results are doubtful; see the notes after them.", "cell": "Number 3 of 6. One cell's values scatter about the glass's.", "atoms_in_the_cell": {"Cu": 10, "La": 19, "Ta": 19, "Zr": 50}, "structure": {"method": "A learned potential's quench, relaxed in r²SCAN by VASP.", "cubic_cell_side_angstrom": 13.236, "positions_angstrom": {"Cu": [[9.76, 6.81, 7.75], [0.55, 8.35, 7.32], [4.58, 7.91, 6.77], [4.98, 11.64, 6.66], [9.13, 3.56, 12.13], [12.86, 3.92, 6.94], [5.74, 0.5, 8.87], [9.8, 1.15, 7.15], [0.35, 9.88, 11.39], [6.79, 11.62, 5.05]], "La": [[0.11, 10.94, 0.7], [10.12, 11.46, 8.98], [3.16, 5.7, 12.34], [8.65, 2.11, 4.51], [4.77, 7.66, 9.92], [9.2, 6.62, 4.66], [7.76, 12.93, 2.65], [7.8, 8.7, 10.84], [0.92, 0.14, 10.97], [8.03, 5.17, 9.64], [1.28, 3.35, 9.83], [11.31, 8.24, 10.16], [7.68, 9.15, 6.94], [11.11, 12.19, 11.8], [2.45, 5.79, 7.69], [4.55, 3.18, 9.2], [10.25, 12.01, 5.45], [10.56, 9.14, 0.35], [6.61, 5.8, 6.92]], "Ta": [[10.97, 4.17, 9.68], [4.01, 3.41, 5.59], [6.25, 7.42, 3.6], [0.52, 2.53, 2.86], [2.86, 10.61, 10.36], [0.18, 10.19, 5.21], [1.35, 4.26, 5.01], [11.25, 6.65, 2.14], [5.39, 10.5, 11.92], [2.95, 9.69, 7.71], [5.13, 1.79, 3.09], [12.95, 5.4, 11.04], [2.56, 10.45, 3.14], [2.58, 1.33, 4.43], [11.08, 1.8, 2.49], [2.53, 11.63, 5.65], [5.53, 7.86, 13.2], [5.6, 5.54, 1.74], [12.79, 0.8, 0.76]], "Zr": [[3.24, 11.51, 0.26], [9.14, 4.5, 1.66], [1.36, 3.16, 13.11], [5.46, 10.86, 9.09], [13.21, 7.12, 13.09], [4.43, 2.76, 12.94], [6.94, 2.86, 1.24], [7.97, 10.68, 0.25], [3.48, 7.73, 2.27], [2.09, 8.19, 5.03], [5.28, 0.97, 5.96], [10.72, 12.2, 2.16], [0.43, 12.7, 3.45], [1.72, 2.1, 7.0], [6.48, 4.2, 4.16], [2.56, 0.87, 1.42], [2.97, 12.76, 8.33], [12.53, 6.91, 5.1], [10.97, 9.4, 3.76], [11.74, 2.51, 11.76], [0.95, 5.78, 2.66], [1.4, 7.87, 9.91], [2.73, 8.76, 12.72], [4.82, 9.64, 4.82], [5.55, 10.02, 1.85], [12.38, 6.15, 8.13], [11.25, 9.1, 6.9], [7.59, 12.69, 7.39], [7.46, 12.51, 10.86], [3.19, 3.77, 2.55], [8.03, 7.45, 1.31], [9.43, 1.51, 10.01], [10.35, 5.95, 12.33], [0.1, 12.69, 6.69], [7.48, 2.52, 7.69], [4.0, 5.99, 4.67], [5.86, 13.21, 0.44], [6.72, 2.13, 11.23], [12.0, 1.57, 8.43], [8.04, 9.72, 3.48], [11.51, 4.33, 3.98], [4.48, 12.43, 3.44], [12.24, 1.72, 5.26], [10.15, 4.06, 6.95], [0.32, 8.66, 2.63], [6.9, 5.26, 12.48], [9.33, 1.11, 0.07], [0.34, 10.66, 8.76], [4.24, 0.04, 11.15], [12.09, 4.22, 0.9]]}}, "density": {"method": "The volume that VASP's r²SCAN gave after the learned potential's quench.", "known_error": "Against 31 measured amorphous metals it was 3% high on average, and its root-mean-square error in a change was 9%.", "g_per_cm3": 8.07}, "resistivity": {"method": "Calculated by the Kubo–Greenwood formula, in r²SCAN without spin, by our plane-wave PAW DFT code, at 500 eV on a shifted 3×3×3 mesh. The formula's delta function is broadened to a half-width of 0.1 eV at 1/e of its height. The conductivity is averaged over the axes. The structure is VASP's relaxed one, with no thermal motion, so the temperature enters only by the Fermi function. Spin–orbit coupling, localisation beyond the cell, and a real sample's impurities, voids and surfaces are left out.", "known_error": "It narrowly missed our bar on 93 measured amorphous metals with under 40% of Mn, Fe and Co. It was about 10% low on average, and the root-mean-square error of the logarithm was 26% (32% among films), against 53% for one constant. By a split made afterwards, the 71 that are based on transition metals give 21% against 28%, with 83% of clearly different pairs in the right order, where our bar is 85%. All ten that measure over 300 µΩ cm came out at 0.4 to 0.7 of that. Only one of the 93 held nitrogen, and none was a boride or phosphide of an early transition metal.", "at_300_k_microohm_cm": 139.0, "at_other_broadenings_microohm_cm": {"0.05 eV": 146.0, "0.2 eV": 137.0, "0.4 eV": 135.0}, "notes_on_the_results": {"cautions": ["Among the checked alloys that were calculated at 100 to 200 µΩ cm, one constant did as well as this method (22%), so a small difference from another such alloy may not be real."]}}, "density_of_states": {"method": "Our sums over the same levels, in r²SCAN without spin, by our plane-wave PAW DFT code, each broadened by exp(−x²/s²) with s = 0.15 eV, and counting both spins.", "known_error": "It wasn't checked against measurements. A measured Sommerfeld coefficient is larger than the bare one, by the electrons' coupling to vibrations and spins.", "at_the_fermi_level_per_ev_and_atom": 1.1}, "notes_on_the_results": {"caution": ["Some or all of this alloy's cells have partly unmixed, into domains about as wide as a cell. So the values can depend on the cell's size, and needn't be a uniform glass's."]}, "run_times": ["r²SCAN ground state and Kubo–Greenwood sums in our DFT code (98 atoms): 555 s on 16 vCPUs (AMD EPYC)."]}